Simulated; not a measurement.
{"formula": "Sr5SeS4", "space_group": "C2/m", "property": "doping limits", "method": {"name": "r²SCAN+rVV10 supercells of the charged native defects, at one k-point, corrected for their size, and set against HSE06's band edges", "program": "VASP 6.6.1, with our DFT code for the band edges and the permittivity, and pydefect 0.10.1 for the correction", "known_error": "Where two crystals' limits differed by 0.75 eV or more, the one with the lower value had reached the higher measured carrier density in 26 of 26 p-type pairs, mostly against three oxides, and 36 of 47 n-type ones, and in wide gaps the limits can be too hopeful by 0.7 eV or more."}, "notes": ["The limits are from vacancies of Sr, Se and S; interstitial Sr, Se and S; the antisites S on Sr, Se on Sr, Sr on S and Sr on Se. Net charges are in brackets, with any spin. With its electrons paired, each is taken at its usual charges, or, if it has none, at growing charges of both signs, up to one that is too great for it, and beyond 4 only as far as its ions' full charges lead. Unpaired electrons are tried where one of those states has a level for them. A listed state needn't be the defect's stable one anywhere in the gap, and at a high charge may include carriers that the host traps beside it. The supercell has 50 atoms, and its images lie 10.5 Å apart. There, at one mean-value k-point, away from Γ, VASP relaxed 102 defect structures with PBEsol, and then, with r²SCAN+rVV10, each defect's best at each charge that it held. A relaxation stops, often at its first step in the second functional, once it is predicted to gain under 4 meV more in the first or 8 meV in the second, and that gain is counted. One that runs out of steps may have up to 50 meV left. The size correction (after Kumagai and Oba) uses a static permittivity of 10.3.", "A limit is the Fermi level at which the first of these native defects costs nothing, and says nothing of whether a dopant dissolves or is shallow.", "The remaining notes are on the crystal's structure and ground state.", "The gap in r²SCAN+rVV10 is typically 20 to 30% too narrow, by our tests."], "values": {"host_band_gap_eV": 3.29, "p_type_limit_above_valence_band_eV": -0.37, "n_type_limit_below_conduction_band_eV": -1.43, "growth_for_these_limits": "the best for each doping"}, "structure": {"cell": {"a": 14.216, "b": 4.285, "c": 10.502, "beta": 119.5}, "sites": [["Sr", "2a", 0, 0, 0], ["Sr", "4i", 0.2019, 0, 0.8045], ["Sr", "4i", 0.3969, 0, 0.6034], ["Se", "2c", 0, 0, 0.5], ["S", "4i", 0.2007, 0, 0.2981], ["S", "4i", 0.4008, 0, 0.0996]], "relaxed_in": "r²SCAN+rVV10", "starting_structure": "a calculated one from the Alexandria database"}, "ground_state": {"method": "r²SCAN+rVV10", "program": "our DFT code", "energy_above_hull_meV_per_atom": 5, "magnetic_order": "none"}, "notes_on_the_results": {"notes": ["Aligned by the mean electrostatic potential, HSE06's valence-band top lies 0.37 eV below r²SCAN+rVV10's, and its conduction-band bottom 0.21 eV above r²SCAN+rVV10's, whose gap is 2.71 eV with the supercell's settings. The chemical potentials are bounded by the crystal's competing phases, calculated in our DFT code with r²SCAN+rVV10 at 0 K. Any lower form of its own formula is ignored. These energies put the crystal 5 meV per atom above its competing phases of other formulas, which is within the functional's error, so it is taken as level with them, which narrows the chemical potentials' range or fixes them.", "p-type limit: −0.37 eV, counted from the valence-band top into the gap, and so inside the band. Only with the Fermi level there would Se on Sr (2+) and the Se vacancy (2+) cost nothing. In a gap this wide, the error in that edge leaves it open whether p-type doping is hindered. This is with chemical potentials, counted from the elements at 0 K, of −4.57 eV for Sr, −0.20 eV for Se and −0.41 eV for S, in equilibrium with solid SrS from the Materials Project and solid SrSe from the Materials Project.", "In that growth, with the Fermi level at the valence-band top, the formation energies, in the order in which the donors would pin it, are 0.74 eV for Se on Sr (2+), 0.74 eV for the Se vacancy (2+), 0.78 eV for the S vacancy (2+), 1.80 eV for S on Sr (2+), 4.85 eV for Sr on Se (4+), 4.88 eV for Sr on S (4+), 3.28 eV for interstitial Sr (2+), 1.72 eV for Se on Sr (+, spin 1/2), 5.51 eV for Sr on S (3+, spin 1/2), 5.52 eV for Sr on Se (3+, spin 1/2), 2.22 eV for the Se vacancy (+, spin 1/2), 2.26 eV for the S vacancy (+, spin 1/2), 2.41 eV for S on Sr (+, spin 1/2), 7.43 eV for Sr on S (2+) and 7.59 eV for Sr on Se (2+). Se on Sr (2+) has 4 S at 2.63 to 2.74 Å and 2 Se at 2.67 Å, where Sr had 4 S at 3.00 to 3.04 Å and 2 Se at 3.08 Å.", "n-type limit: −1.43 eV, counted from the conduction-band bottom into the gap, and so inside the band. Only with the Fermi level there would the Sr vacancy (2−) cost nothing. This is with chemical potentials, counted from the elements at 0 K, of 0.00 eV for Sr, −4.78 eV for Se and −4.98 eV for S, in equilibrium with elemental Sr, solid SrS from the Materials Project and solid SrSe from the Materials Project.", "In that growth, with the Fermi level at the conduction-band bottom, the formation energies, in the order in which the acceptors would pin it, are 2.85 eV for the Sr vacancy (2−), 9.38 eV for Se on Sr (4−), 9.44 eV for S on Sr (4−), 8.76 eV for Se on Sr (3−, spin 1/2), 5.94 eV for interstitial S (2−), 8.99 eV for S on Sr (3−, spin 1/2), 6.77 eV for interstitial Se (2−), 8.29 eV for Se on Sr (2−), 8.39 eV for S on Sr (2−), 6.52 eV for interstitial S (−, spin 1/2), 6.95 eV for interstitial Se (−, spin 1/2), 9.94 eV for Se on Sr (−, spin 1/2) and 10.23 eV for S on Sr (−, spin 1/2). Where a defect costs more at a greater charge, by these energies it never takes that charge with the Fermi level in the gap. Around the Sr vacancy (2−), its 6 nearest S (at first 3.02 Å away) move about 0.15 Å outwards.", "HSE06 often falls short in a gap this wide. DD-RSH-CAM, a hybrid whose exact exchange follows the crystal's screening in r²SCAN, puts the band edges 4.1 eV apart, by our DFT code and without spin–orbit coupling. With its edges in place of HSE06's, the same defects would give a p-type limit of 0.08 eV and an n-type limit of −1.09 eV. In our tests on four oxides and nitrides, published n-type limits lay within about 0.2 eV of DD-RSH-CAM's, and three p-type ones between the two hybrids'.", "S on Sr (4+), S on Sr (3+), Se on Sr (4+), Se on Sr (3+) and the Sr vacancy (−) are left out, since each doesn't hold that charge here, and takes electrons from the valence band or from distant atoms. The S vacancy (2−), the S vacancy (−), the Se vacancy (2−), the Se vacancy (−), Sr on S (2−), Sr on S (−), Sr on Se (2−) and Sr on Se (−) are left out, since each doesn't hold that charge here, and gives electrons to the conduction band or to distant atoms. Whether a defect holds a charge was tested only in PBEsol or r²SCAN, so a state that is left out might be held with the Fermi level between r²SCAN's band edge and HSE06's. Both limits lie beyond r²SCAN's own band edges, so such a state could pin the Fermi level sooner. Far inside a band, a charge state that wasn't calculated can form first. So may one that the defect doesn't hold at the band's edge. Such a limit can therefore be too hopeful, by up to about 1 eV."]}, "run_times": {"this_property": ["Our DFT code, r²SCAN single point, 2 runs (10 atoms): 6 s (36 k-points) and 16 s (144 k-points) on 4 vCPUs (AMD EPYC).", "Our DFT code, r²SCAN single point with band energies (10 atoms, 36 k-points, bands at 86 k-points): 8 s on 16 vCPUs (AMD EPYC).", "Our DFT code, r²SCAN single point with band energies (10 atoms, 36 k-points, bands at 33 k-points): 13 s on 4 vCPUs (AMD EPYC).", "Our DFT code, HSE06 single point with band energies (10 atoms, 36 k-points, bands at 1 k-point): 43 s on 16 vCPUs (Intel Xeon).", "Our DFT code, r²SCAN single point with band energies (10 atoms, 81 k-points, bands at 4 k-points): 12 s on 4 vCPUs (Intel Xeon).", "Our DFT code, r²SCAN DFPT Γ-point phonons, permittivity and Born charges with their ground state (10 atoms, 36 k-points, further k-points of its own for the field's response): 22 s on 16 vCPUs (Intel Xeon).", "pydefect, finite-size charge corrections, 130 runs: 2 to 4 s each on 4 vCPUs (AMD EPYC), summing to 5.3 min.", "Our DFT code, r²SCAN DFPT permittivity and Born charges with their ground state (10 atoms, 36 k-points, further k-points of its own for the field's response): 18 s on 16 vCPUs (AMD EPYC).", "Our DFT code, RPA@r²SCAN dielectric matrix at one q-point with its ground state (10 atoms, 3 k-points, 1,161 empty bands, 150 eV screening cutoff): 21 s on 16 vCPUs (Intel Xeon).", "Our DFT code, DD-RSH-CAM single point (10 atoms, 36 k-points): 36 s on 16 vCPUs (AMD EPYC).", "Our DFT code, DD-RSH-CAM's screened stand-in single point with band energies (10 atoms, 36 k-points, bands at 1 k-point): 63 s on 16 vCPUs (AMD EPYC).", "Its runs, timed or not, include those on the perfect crystal, and any on an element, but not those behind its hull of competing phases."]}}